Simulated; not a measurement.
{"formula": "C7H5CuN3O2", "space_group": "Pnma", "property": "orbital make-up of the electronic states", "method": {"name": "r²SCAN+rVV10, with Löwdin's projections of the states", "program": "our DFT code", "known_error": "In our tests on 61 crystals, our DFT code and VASP agreed within 0.05 eV on a centre and 1 point on a share nine times in ten, but another choice of orbitals often changes a share by 10 to 60% of itself, and typically moves a centre by 0.1 eV, or by 0.3 for an early metal's d and 0.7 for a metal's p."}, "notes": ["Our DFT code projects the states on free atoms' orbitals, made orthogonal by Löwdin's method, and our own script averages over energy, so counts and shares are approximate.", "A shell's centre is the mean energy of the middle 80% of its filled states, over all its element's atoms, and its marks are the means around their 10% and 90% points. Its count includes its share of the bonds, so a formally empty shell has one too.", "What a shell has below the lowest energy that is counted, as in the 2s bands of N, O and F, is left out, so its count can be short.", "Energies are from the valence-band top, and states are counted down to −12 eV. A shell may have gaps between its marks, so its centre is a mean and needn't be a level. Weight in a distant band can pull a mark far out, and the centre too.", "The shares of the highest filled and the lowest empty state are means over any states that are degenerate with them. Those within 0.3 eV can differ, since a flatter band nearby can outweigh that state.", "The rest of the states lies in shells that aren't named, such as most elements' outer s, or in no orbital, as between the atoms. Most metals' empty p shells aren't projected on, so their neighbours' counts and shares take in part of that weight.", "The remaining notes are on the crystal's structure and ground state.", "r²SCAN makes azides too stable beside N₂. So an azide can seem stable though the real one would release energy by giving off N₂.", "Without a U, the gap in r²SCAN+rVV10 of a compound with moments on an open d shell can be several times too narrow.", "r²SCAN+rVV10 can choose the wrong magnetic order, or give one to a crystal that really has none."], "caution": "The crystal's structure or ground state is in some doubt; see the notes after the results.", "values": {"filled_shells": {"Cu 3d": {"electrons_per_atom": 9.3, "centre_eV": -2.37, "lower_mark_eV": -4.5, "upper_mark_eV": -0.9}, "C 2p": {"electrons_per_atom": 2.7, "centre_eV": -4.89, "lower_mark_eV": -9.6, "upper_mark_eV": -1.2}, "O 2p": {"electrons_per_atom": 4.8, "centre_eV": -4.22, "lower_mark_eV": -8.5, "upper_mark_eV": -1.4}, "N 2p": {"electrons_per_atom": 3.2, "centre_eV": -5.12, "lower_mark_eV": -8.3, "upper_mark_eV": -0.7}, "H 1s": {"electrons_per_atom": 0.7, "centre_eV": -5.79, "lower_mark_eV": -9.9, "upper_mark_eV": -3.1}}, "shares_within_0.3_eV_of_the_valence_band_top_percent": {"N 2p": 42, "Cu 3d": 28, "O 2p": 20, "C 2p": 5, "the rest": 5}, "shares_within_0.3_eV_of_the_conduction_band_bottom_percent": {"Cu 3d": 54, "N 2p": 23, "O 2p": 14, "C 2p": 2, "the rest": 8}, "shares_of_the_highest_filled_state_percent": {"N 2p": 47, "Cu 3d": 27, "O 2p": 12, "C 2p": 10, "the rest": 4}, "shares_of_the_lowest_empty_state_percent": {"Cu 3d": 63, "O 2p": 17, "N 2p": 4, "C 2p": 3, "the rest": 12}, "other_spins_edge_below_the_valence_band_top_eV": 0.27, "other_spins_edge_above_the_conduction_band_bottom_eV": 1.62, "top_and_bottom_have_opposite_spins": true}, "structure": {"cell": {"a": 6.586, "b": 7.018, "c": 16.054}, "sites": [["Cu", "4a", 0, 0, 0], ["C", "4c", 0.0288, 0.25, 0.3944], ["C", "4c", 0.3249, 0.25, 0.0651], ["C", "4c", 0.4022, 0.25, 0.3129], ["C", "8d", 0.1222, 0.0779, 0.3736], ["C", "8d", 0.1917, 0.5781, 0.8328], ["O", "8d", 0.2471, 0.0889, 0.0505], ["N", "4c", 0.2544, 0.25, 0.6759], ["N", "4c", 0.3447, 0.25, 0.6152], ["N", "4c", 0.4465, 0.25, 0.5523], ["H", "4c", 0.5474, 0.25, 0.2813], ["H", "8d", 0.0467, 0.5547, 0.3884], ["H", "8d", 0.1229, 0.055, 0.8137]], "relaxed_in": "r²SCAN+rVV10", "starting_structure": "a measured one from the Crystallography Open Database"}, "ground_state": {"method": "r²SCAN+rVV10", "program": "our DFT code", "energy_above_hull_meV_per_atom": 318, "magnetic_order": "ferromagnetic", "kind_of_order_is_decided_in_this_method": false}, "notes_on_the_results": {"notes": ["The remaining notes are on the crystal's structure and ground state.", "Its volume ends 8% smaller than in the measured structure from which it began. The calculation leaves out thermal and zero-point expansion.", "The magnetic order is undecided, since the lowest states are too close to rank with confidence."]}, "run_times": {"this_property": ["Our DFT code, r²SCAN+rVV10 single point with density of states (72 atoms, 48 k-points, 288-point k-mesh for the density of states, spin-polarised): 5.8 min on 16 vCPUs (AMD EPYC)."]}}